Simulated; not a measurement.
{"formula": "Nb5Si3", "space_group": "I4/mcm", "property": "plasma frequency and Fermi velocity", "method": {"name": "r²SCAN", "program": "The DFT code and BoltzTraP2 26.3.1", "known_error": "In our tests on 28 metals, its plasma frequencies missed the measured ones by 13% in the median and were mostly too high, most of all in the magnets Fe and FeSn, at 1.7 and 2.6 times the measured."}, "notes": ["BoltzTraP2 interpolated the bands from 1352 irreducible k-points. The sums over the Fermi surface are at 300 K, without spin–orbit coupling. The plasma frequency is Drude's, unscreened. All electrons are taken to have one mean free path λ, which isn't calculated. Correlations that make electrons heavier are left out."], "caution": "The crystal's structure or ground state is in some doubt; see the notes after the results.", "values": {"plasma_frequency_eV": 3.64, "rms_fermi_velocity_1e5_m_per_s": 4.73, "resistivity_times_mean_free_path_1e-16_ohm_m2": 18.3, "lowest_plasma_frequency_eV": 3.61, "highest_plasma_frequency_eV": 3.7, "resistivity_times_mean_free_path_along_best_axis_1e-16_ohm_m2": 17.6, "resistivity_times_mean_free_path_along_worst_axis_1e-16_ohm_m2": 18.8}, "structure": {"cell": {"a": 6.586, "c": 11.882}, "sites": [["Nb", "4c", 0, 0, 0], ["Nb", "16l", 0.1664, 0.6664, 0.1487], ["Si", "4a", 0, 0, 0.25], ["Si", "8h", 0.3713, 0.8713, 0]], "relaxed_in": "r²SCAN", "starting_structure": "a measured one from the Crystallography Open Database"}, "ground_state": {"method": "r²SCAN", "program": "dft", "energy_above_hull_meV_per_atom": 0, "magnetic_order": "none"}, "notes_on_the_results": {"notes": ["The plasma frequency is 3.61 eV in the ab plane and 3.70 along c, with a root mean square of 3.64.", "The resistivity times λ is 18.8 × 10⁻¹⁶ Ω m² in the ab plane and 17.6 along c, with a harmonic mean of 18.3.", "The remaining notes are on the crystal's structure and ground state.", "Learned potentials relaxed some other structures of this formula and put them higher, and DFT didn't calculate them, so one may still be lower."]}, "run_times": {"this_property": ["r²SCAN single point with band energies, 10 runs (16 atoms, 200 k-points): from 4 s (bands at 38 k-points) to 81 s (bands at 676 k-points) on 16 vCPUs (AMD EPYC), summing to 5.1 min.", "BoltzTraP2, band interpolation and Boltzmann transport, 5 runs (16 atoms, 9 bands): from 3 s (38 irreducible k-points) to 17 s (1,352 irreducible k-points) on 4 vCPUs (AMD EPYC), summing to 36 s.", "Together these used 84 vCPU-minutes."]}}